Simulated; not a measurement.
{"formula": "RbSeF6", "space_group": "R-3m", "property": "orbital make-up of the electronic states", "method": {"name": "r²SCAN, with Löwdin's projections of the states", "program": "our DFT code", "known_error": "In our tests on 61 crystals, our DFT code and VASP agreed within 0.05 eV on a centre and 1 point on a share nine times in ten, but another choice of orbitals often changes a share by 10 to 60% of itself, and typically moves a centre by 0.1 eV, or by 0.3 for an early metal's d and 0.7 for a metal's p."}, "notes": ["Our DFT code projects the states on free atoms' orbitals, made orthogonal by Löwdin's method, and our own script averages over energy, so counts and shares are approximate.", "A shell's centre is the mean energy of the middle 80% of its filled states, over all its element's atoms, and its marks are the means around their 10% and 90% points. Its count includes its share of the bonds, so a formally empty shell has one too.", "What a shell has below the lowest energy that is counted, as in the 2s bands of N, O and F, is left out, so its count can be short.", "Energies are from the valence-band top, and states are counted down to −12 eV, or −17 for Rb 4p. A shell may have gaps between its marks, so its centre is a mean and needn't be a level. Weight in a distant band can pull a mark far out, and the centre too.", "The shares of the highest filled and the lowest empty state are means over any states that are degenerate with them. Those within 0.3 eV can differ, since a flatter band nearby can outweigh that state.", "The rest of the states lies in shells that aren't named, such as most elements' outer s, or in no orbital, as between the atoms. Most metals' empty p shells aren't projected on, so their neighbours' counts and shares take in part of that weight.", "These states are calculated without spin–orbit coupling, which would split Rb 4p and Se 4p.", "The remaining notes are on the crystal's structure and ground state.", "r²SCAN can choose the wrong magnetic order, or give one to a crystal that really has none."], "caution": "The crystal's structure or ground state is in some doubt; see the notes after the results.", "structure": {"cell": {"a": 7.691, "c": 7.534}, "sites": [["Rb", "3a", 0, 0, 0], ["Se", "3b", 0, 0, 0.5], ["F", "18h", 0.111, 0.889, 0.6426]], "relaxed_in": "r²SCAN", "starting_structure": "a calculated one from the Alexandria database"}, "values": {"filled_shells": {"Rb 4p": {"electrons_per_atom": 6.0, "centre_eV": -8.9, "lower_mark_eV": -9.0, "upper_mark_eV": -8.3}, "Se 4p": {"electrons_per_atom": 1.4, "centre_eV": -7.78, "lower_mark_eV": -8.2, "upper_mark_eV": -7.5}, "F 2p": {"electrons_per_atom": 5.4, "centre_eV": -4.39, "lower_mark_eV": -7.1, "upper_mark_eV": -3.2}}, "shares_within_0.3_eV_of_the_valence_band_top_percent": {"F 2p": 66, "the rest": 34}, "shares_within_0.3_eV_of_the_conduction_band_bottom_percent": {"F 2p": 65, "the rest": 35}, "shares_of_the_highest_filled_state_percent": {"F 2p": 67, "the rest": 33}, "shares_of_the_lowest_empty_state_percent": {"F 2p": 63, "the rest": 36}}, "ground_state": {"method": "r²SCAN", "program": "our DFT code", "energy_above_hull_meV_per_atom": 37, "magnetic_order": "antiferromagnetic", "kind_of_order_is_decided_in_this_method": false}, "notes_on_the_results": {"notes": ["The highest energy at which Rb 4p holds most of the states is −8.75 eV, and the next band begins 0.55 eV above that.", "The remaining notes are on the crystal's structure and ground state.", "The magnetic order is undecided, since the lowest states are too close to rank with confidence.", "The gap depends on the order: in r²SCAN and on the same k-points, another state, with a net moment of 1.0 μB per formula unit, has a gap that is 0.37 eV narrower.", "Where a spin is spread over several atoms, as here, the gap in r²SCAN was typically about half of HSE06's in our tests."]}, "run_times": {"this_property": ["Our DFT code, r²SCAN single point with density of states (32 atoms, 5×5×5 k-mesh, 9×9×9 k-mesh for the density of states, spin-polarised): 3.3 min on 16 vCPUs (Intel Xeon)."]}}